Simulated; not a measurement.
{"formula": "La2NbIr4Si3", "space_group": "P-4m2", "property": "Mössbauer parameters", "of": {"nucleus": "193Ir"}, "method": {"name": "r²SCAN", "program": "dft", "known_error": "These runs use the DFT code's usual PAW data, as the ground state did."}, "notes": ["The hyperfine field rests on the calculated magnetic order, leaves out its orbital and dipolar parts, which can be as large, and isn't given as a value. It has hardly been tested at this nucleus, and may be several times off.", "Spin–orbit coupling is left out, which can move the gradients at and beside Ir. In our tests it moved some heavy elements' by next to nothing, and Bi's in Bi₂Se₃ by over half.", "The gradients are those of the magnetic state, whose order, uneven filling of the orbitals or slight distortion can give a site a gradient or an asymmetry that the structure's symmetry forbids."], "caution": "The crystal's structure or ground state is in some doubt; see the notes after the results.", "values": {"sites": {"Ir1": {"isomer_shift_mm_per_s": 0.09, "quadrupole_splitting_mm_per_s": 1.86, "Vzz_1e21_V_per_m2": 12.1, "asymmetry": 0, "Vzz_axis": "along c", "contact_hyperfine_field_T": null}, "Ir2": {"isomer_shift_mm_per_s": -0.01, "quadrupole_splitting_mm_per_s": 0.74, "Vzz_1e21_V_per_m2": 4.83, "asymmetry": 0, "Vzz_axis": "along c", "contact_hyperfine_field_T": null}, "Ir3": {"isomer_shift_mm_per_s": 1.48, "quadrupole_splitting_mm_per_s": 5.38, "Vzz_1e21_V_per_m2": 34.6, "asymmetry": 0.22, "Vzz_axis": "at right angles to c", "contact_hyperfine_field_T": null}}, "mean_isomer_shift_mm_per_s": 0.76}, "structure": {"cell": {"a": 4.195, "c": 10.372}, "sites": [["La", "2g", 0, 0.5, 0.2555], ["Nb", "1a", 0, 0, 0], ["Ir", "1c", 0.5, 0.5, 0.5], ["Ir", "1d", 0, 0, 0.5], ["Ir", "2g", 0, 0.5, 0.8603], ["Si", "1b", 0.5, 0.5, 0], ["Si", "2g", 0, 0.5, 0.6222]], "relaxed_in": "r²SCAN", "starting_structure": "a calculated one from the Alexandria database"}, "ground_state": {"method": "r²SCAN", "program": "dft", "energy_above_hull_meV_per_atom": 20, "magnetic_order": "ferromagnetic", "kind_of_order_is_decided_in_this_method": false}, "notes_on_the_results": {"notes": ["The parameters are for atoms at rest. Velocities are for the γ ray of 73 keV. The splitting has the sign of eQVzz, for the ground level's tabulated quadrupole moment Q of +751 mb (Stone, IAEA, INDC(NDS)-0833, 2021). A site's number counts its element's sites in the structure's order.", "At Ir1 the calculation gives a contact hyperfine field of +0.1 T, counted as positive along the crystal's net spin moment.", "At Ir2 the calculation gives a contact hyperfine field of −1.4 T, counted as positive along the crystal's net spin moment.", "At Ir3 the calculation gives a contact hyperfine field of −3.5 T, counted as positive along the crystal's net spin moment.", "By Löwdin's projections in the DFT code, Ir1's d orbitals hold 8.08 electrons, and dxy + dx²−y² − (dxz + dyz)/2 − dz² is −0.22, with z along the axis of Vzz; Ir2's d orbitals hold 8.07 electrons, and dxy + dx²−y² − (dxz + dyz)/2 − dz² is −0.20, with z along the axis of Vzz; Ir3's d orbitals hold 8.01 electrons, and dxy + dx²−y² − (dxz + dyz)/2 − dz² is +0.04, with z along the axis of Vzz. These counts move charge from anions to cations, so they compare only between sites with like neighbours, and to about 0.03 electron. A positive imbalance makes Vzz more positive, but uneven p orbitals, which aren't counted, often outweigh it.", "The isomer shift is against Ir metal, from the density at the nucleus by a straight line that is fitted to the measured shifts of 7 sites. So few sites make the known error itself unsure, and five of them are complex ions, which we calculated in salts of our own choice.", "The remaining notes are on the crystal's structure and ground state.", "The magnetic order is undecided, since the lowest states are too close to rank with confidence. DFT often gives a metal weak moments that the real one lacks, so this one's may not be real.", "We don't give the band gap with spin–orbit coupling, which is in doubt."]}, "run_times": {"this_property": ["r²SCAN single point with electric field gradients (10 atoms, 2,250 k-points, spin-polarised): 4.1 min on 16 vCPUs (Intel Xeon).", "r²SCAN single point with electric field gradients on a coarser k-mesh as a check (10 atoms, 968 k-points, spin-polarised): 4.3 min on 4 vCPUs (Intel Xeon).", "r²SCAN single point (10 atoms, 486 k-points, spin-polarised): 41 s on 16 vCPUs (AMD EPYC).", "Together these used 93 vCPU-minutes."]}}